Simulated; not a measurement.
{"formula": "Mn2HfF8", "space_group": "C2/m", "property": "effective masses", "method": {"name": "r²SCAN+U without spin–orbit coupling or phonons, as the bare bands' conductivity masses, averaged over each edge's carriers at 300 K", "program": "The DFT code and BoltzTraP2 26.3.1"}, "notes": ["A carrier's mass is the harmonic mean over directions.", "The distance to the next band is the least at one k-point, among the states within 0.1 eV of the edge.", "The moments are held in their order, which a real crystal may have lost at 300 K. Another order, even of nearly the same energy, can halve or double a heavy mass.", "Values are capped at 50 mₑ. A heavier mass is only rough, and the interpolation's noise can make it far too light.", "These masses can depend strongly on the U, and with the same U two codes differed by a quarter in one of our tests. Real carriers in such a crystal may hop as small polarons, which are left out.", "The remaining notes are on the crystal's structure and ground state.", "In our tests on five chlorides and bromides, the gap in r²SCAN with a U was up to 1.5 eV too narrow. We have tested no fluoride, whose gap may be several eV too narrow.", "r²SCAN+U can choose the wrong magnetic order, or give one to a crystal that really has none."], "caution": "Some of these results are doubtful; see the notes after them.", "structure": {"cell": {"a": 9.346, "b": 7.128, "c": 4.425, "beta": 102}, "sites": [["Mn", "4i", 0.3639, 0, 0.6828], ["Hf", "2a", 0, 0, 0], ["F", "4i", 0.1466, 0, 0.7327], ["F", "4i", 0.406, 0, 0.2218], ["F", "8j", 0.1205, 0.2043, 0.2432]], "relaxed_in": "r²SCAN+U (U = 1.7 eV on Mn)", "starting_structure": "a calculated one from the Alexandria database"}, "values": {"electron_mass_mₑ": 0.63, "electron_masses_by_direction_mₑ": {"at 18° from c": 0.62, "along b": 0.63, "at 18° from the normal to the bc plane": 0.64}, "electron_density_of_states_mass_mₑ": 0.62, "effective_density_of_conduction_states_at_300_K_per_cm3": 1.2e+19, "distance_to_the_next_conduction_band_of_its_spin_eV": 0.56, "hole_mass_mₑ": 46, "hole_masses_by_direction_mₑ": {"along b": 38, "at 7° from [10−1]": 41, "at 30° from the normal to the ab plane": "over 50"}, "hole_density_of_states_mass_mₑ": 21, "effective_density_of_valence_states_at_300_K_per_cm3": 2.4e+21, "distance_to_the_next_valence_band_of_its_spin_eV": 0.14}, "ground_state": {"method": "r²SCAN+U", "program": "dft", "energy_above_hull_meV_per_atom": 45, "magnetic_order": "antiferromagnetic"}, "notes_on_the_results": {"notes": ["Holes: 37.8 mₑ along b, 41.1 at 7° from [10−1] and 69 at 30° from the normal to the ab plane, with a harmonic mean of 45.9. Their density-of-states mass, with all bands and valleys, is 20.7 mₑ. At the edge's own wavevector, the next band of its spin lies 0.20 eV lower. Among the states within 0.1 eV of the edge, that vertical distance falls to about 0.14 eV.", "The magnetic cell is twice as large as the crystal's primitive cell. That folds the bands, so the next band can be the same one, brought from another wavevector."], "on_the_method": {"known_error": "We have no test on magnets or on bands as narrow as its holes', whose masses depend strongly on the functional and the U, and whose real carriers often hop as small polarons."}}, "run_times": {"this_property": ["r²SCAN+U single point with band energies, 6 runs (22 atoms, 144 k-points, spin-polarised): from 15 s (bands at 1 k-point) to 86 s (bands at 320 k-points) on 16 vCPUs (AMD EPYC), summing to 4.7 min.", "BoltzTraP2, band interpolation and Boltzmann transport (22 atoms, 8 bands, 240 irreducible k-points): 8 s on 4 vCPUs (AMD EPYC).", "Together these used 75 vCPU-minutes."]}}